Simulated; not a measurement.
{"formula": "RbBr", "space_group": "Fm-3m", "property": "the elastic constants, and the bulk, shear and Young's moduli, in a hybrid", "method": {"name": "small strains in a hybrid, starting from the crystal as relaxed in HSEsol", "program": "dft", "run_in": "HSEsol", "as_run": ["The DFT code strained the relaxed crystal in HSEsol. Its stresses are corrected for a coarse k-mesh by runs of r²SCAN."], "in_general": "The crystal is strained slightly along each independent direction, in the hybrid that relaxed it and its own magnetic order. Each cell's atoms are relaxed on a coarse k-mesh, and r²SCAN's change of stress on a fine one corrects for that, except in a magnetic or correlated insulator, or where a strain nearly closes r²SCAN's gap. The moduli are Hill's means at 0 K. The DFT code relaxes the crystal and each strained cell's atoms, and gives the stresses. Our own scripts combine them and fit the constants."}, "notes": ["The DFT code strained the relaxed crystal in HSEsol. Its stresses are corrected for a coarse k-mesh by runs of r²SCAN."], "caution": "Some of these results are doubtful; see the notes after them.", "structure": {"cell": {"a": 6.843}, "sites": [["Rb", "4a", 0, 0, 0], ["Br", "4b", 0.5, 0.5, 0.5]], "relaxed_in": "HSEsol", "starting_structure": "a measured one from the Crystallography Open Database"}, "values": {"bulk_modulus_in_GPa": 14, "shear_modulus_in_GPa": 7, "Young's_modulus_in_GPa": 18}, "notes_on_the_results": {"notes": ["Elastic constants in GPa (atoms relaxed under strains of about 1%): C₁₁ = 34.5, C₁₂ = 4.3, C₄₄ = 4.2.", "A polycrystal, by Hill's mean: bulk modulus 14.3 GPa, shear modulus 7.2 GPa, Young's modulus 18.5 GPa, Poisson's ratio 0.29. The crystal is so anisotropic that the mean is only a rough guide, since Reuss's and Voigt's bounds put the shear modulus between 5.9 and 8.5 GPa.", "Held at the hybrid's lattice and not its own, and with its atoms relaxed, r²SCAN gives a bulk modulus of 16.8 GPa and a shear modulus of 7.5 GPa."]}, "run_times": {"this_calculation": ["r²SCAN relaxation in a fixed cell for the elastic constants, 3 runs (2 atoms, 6×6×6 k-mesh, 1 step): 2 to 4 s each on 4 vCPUs (AMD EPYC), summing to 9 s.", "HSEsol relaxation in a fixed cell for the elastic constants, 2 runs (2 atoms, 4×4×4 k-mesh, 1 step): 5 to 8 s each on 16 vCPUs.", "r²SCAN single point for the elastic constants, 4 runs (2 atoms): from 1 s (4×4×4 k-mesh) to 4 s (6×6×6 k-mesh) on 4 vCPUs (AMD EPYC), summing to 9 s.", "Together these used 4.7 vCPU-minutes."]}}